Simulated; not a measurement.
{"formula": "Lu0.875Bi0.125VO4", "space_group": "I4_1/amd", "property": "random alloy", "of": {"alloy": "Lu1-xBixVO4", "x": 0.125}, "method": {"name": "r²SCAN on a special quasirandom cell of 96 atoms, at 0 K and without the entropy of mixing; the gap is HSE06's without spin–orbit coupling, self-consistent on one k-point, plus what a dense mesh adds in the end members, and with degenerate band edges averaged", "program": "The DFT code, and icet 4.0 for the arrangement"}, "notes": ["In our tests two codes' mixing energies differed by up to 1.3 meV per atom, which here would be 0.07 eV in the interaction parameter.", "The cell holds only 2 Bi atoms, so it is a rough stand-in for a random alloy.", "The distances are means over each shared site's 8 nearest atoms.", "Coordinates of k are in the reciprocal axes of the conventional cell."], "caution": "Some of these results are doubtful; see the notes after them.", "structure": {"origin_choice": 2, "cell": {"a": 7.052, "c": 6.244}, "sites": [[{"Lu": 0.875, "Bi": 0.125}, "4a", 0, 0.75, 0.125], ["V", "4b", 0, 0.25, 0.375], ["O", "16h", 0, 0.0639, 0.2003]], "relaxed_in": "r²SCAN", "starting_structure": "one between the relaxed LuVO4 and BiVO4, both begun in the structure of LuVO4, which is a measured one from the Crystallography Open Database"}, "values": {"band_gap_eV": 4.15, "band_gap_with_spin_orbit_eV": 4.11, "gap_type": null, "bowing_at_this_x_eV": null, "end_members_gaps_in_this_structure_eV": {"LuVO4": 4.48, "BiVO4": 3.75}, "mixing_energy_meV_per_atom": 3.3, "interaction_parameter_eV_per_shared_site": 0.179, "formation_energy_eV_per_atom": -3.103, "density_g_per_cm3": 6.29, "volume_Å3_per_atom": 12.94, "volume_above_vegards_law_percent": 0.0, "mean_nearest_neighbour_distances_Å": {"Lu–O": 2.33, "Bi–O": 2.41}}, "ground_state": {"method": "r²SCAN", "program": "dft", "energy_above_hull_meV_per_atom": 3}, "notes_on_the_results": {"notes": ["The valence top has only 19% of its weight near k = (0, 0, 0.67), unlike an end member's, so the gap counts as neither direct nor indirect. It may be narrower in a larger cell.", "The gap with spin–orbit coupling is HSE06's, less the 0.04 eV that the coupling takes from r²SCAN's gap in this cell.", "The bowing has no value, since a band edge is unlike the end members'. Taken as they stand, the gaps would give 4.98 eV.", "That figure is of the gap from near k = (0, 0, 0.67) to Γ, which is 4.76 eV in LuVO4 and 4.23 in BiVO4.", "The structure is the supercell's average, in LuVO4's symmetry, and the atoms lie up to 0.09 Å from its sites. A learned potential took the relaxation's first steps, and DFT finished it.", "The formation energy is relative to hcp Lu (ferromagnetic in r²SCAN, unlike the real metal; the moments lower that metal by about 25 meV per Lu atom), rhombohedral Bi, bcc V and O₂ molecules."], "on_the_method": {"known_error": "In our tests on 35 oxides of early transition metals to which it gave over 4 eV, HSE06's gap was always wider than the measured one, mostly an edge of absorption, by 1.0 eV on average."}}, "run_times": {"this_property": ["r²SCAN single point, 2 runs (12 atoms): 7 s (4×4×4 k-mesh, spin-polarised) and 7 s (256 k-points) on 4 vCPUs.", "r²SCAN relaxation (12 atoms, 4×4×4 k-mesh, 5 steps): 8 s on 4 vCPUs (AMD EPYC 9R45).", "r²SCAN single point with band energies, 2 runs (12 atoms, 4×4×4 k-mesh): 4 s (bands at 4 k-points) and 6 s (bands at 60 k-points) on 4 vCPUs (AMD EPYC).", "The learned potential PET-OMat, first guess at the structure, which DFT may not use (12 atoms): 10 s on 4 vCPUs (AMD EPYC).", "r²SCAN single point, 5 runs (12 atoms): from 6 s (4×4×4 k-mesh) to 9 s (6×6×6 k-mesh) on 4 vCPUs (AMD EPYC), summing to 38 s.", "r²SCAN relaxation, 3 runs (12 atoms): from 8 s (32 k-points, 2 steps) to 11 s (45 k-points, 7 steps) on 4 vCPUs (AMD EPYC), summing to 29 s.", "r²SCAN relaxation (96 atoms, 2×2×2 k-mesh, 4 steps): 64 s on 16 vCPUs (AMD EPYC).", "r²SCAN single point with band energies, 5 runs (12 atoms): from 5 s (2×2×2 k-mesh, bands at 2 k-points) to 11 s (4×4×4 k-mesh, bands at 61 k-points) on 4 vCPUs (AMD EPYC), summing to 40 s.", "r²SCAN single point with band energies (96 atoms, 1 k-point, bands at 2 k-points): 17 s on 16 vCPUs (AMD EPYC).", "The learned potential PET-MAD, relaxations of the shaken end members, with the choice of their supercell (96 atoms): 59 s on 4 vCPUs (AMD EPYC).", "HSE06 single point with band energies, 4 runs (12 atoms, bands at 2 k-points): from 11 s (32 k-points) to 14 s (2×2×2 k-mesh) on 16 vCPUs (AMD EPYC), summing to 52 s.", "icet and the learned potential PET-MAD, search for a special quasirandom structure, and its relaxation to start DFT from (96 atoms): 28 s on 4 vCPUs (AMD EPYC).", "r²SCAN+SOC single point with band energies, 2 runs (12 atoms, 2×2×2 k-mesh, bands at 2 k-points): 9 to 10 s each on 4 vCPUs (AMD EPYC).", "r²SCAN+SOC single point with band energies (96 atoms, 1 k-point, bands at 2 k-points): 79 s on 16 vCPUs (AMD EPYC).", "HSE06 single point with unfolded bands (96 atoms, 1 k-point, bands at 2 k-points): 21 min on 16 vCPUs (AMD EPYC).", "Together these used 6.8 vCPU-hours.", "Its runs, timed or not, include those on its pure end members."]}}